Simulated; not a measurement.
{"formula": "SrCr4Se8", "space_group": "R-3m", "property": "lattice thermal conductivity", "of": {"temperature_K": 300}, "method": {"name": "the phonons' Boltzmann equation with three-phonon, four-phonon and isotope scattering but none by electrons or spins, and wave-like tunnelling between branches, on forces from r²SCAN+rVV10", "program": "The DFT code, phono3py 4.13 and FourPhonon 1.3, with our own scripts for the force constants", "known_error": "In our test on six metals, against the lattice's part in published calculations that have the electrons' scattering, three came within 15% and three were about 2 to 4 times too high, and four carbides and nitrides that we checked for their high values were 4 to 9 times too high."}, "notes": ["The crystal is taken as perfectly ordered, and any mixing of its elements on one kind of site, as in a solid solution, would usually lower the conductivity, and greatly if their masses differ widely.", "The conductivity is a mean over directions, for the perfect lattice as it is at 0 K, whether or not that survives to this temperature.", "The force constants were fitted to the forces in 88 randomly displaced supercells, without the long-range forces of Born charges, which need a gap.", "The forces are those of the ferromagnetic state that was calculated, at 0 K. Heat that the spins carry is left out, and so is their scattering of phonons. That scattering would lower the lattice's part, above all where the spins are disordered.", "The strongest bonds set the cubic forces' share, which says little of a loosely held atom.", "The carriers' medians are weighted by the heat that each mode carries, and that of the free path needn't be the product of the other two. These medians follow whichever modes still carry the heat, so more scattering can raise them.", "The carriers' speed along a direction is only its part that way, and the figures that name no direction are of the mean.", "Branches are counted from the lowest at each wavevector.", "The phonons' mesh has 729 wavevectors, and a listed mode's share of the heat is that of all its equivalent wavevectors together. The modes nearest Γ also stand for the longer waves that the mesh misses, so their shares, and those of the lowest frequencies, depend on the mesh.", "Tunnelling between branches is in the conductivity, and is left out of the shares of the heat and of the medians.", "An element's sites are numbered in the order in which the structure lists them.", "The heat capacity and the diffusivity too are the vibrations' alone.", "The supercells' electrons are smeared by 0.2 eV, which weakens any anomaly that comes from the Fermi surface.", "Wavevectors q are in the reciprocal axes of the conventional cell.", "The remaining notes are on the crystal's structure and ground state.", "Without a U, r²SCAN+rVV10 can turn an insulating sulfide or selenide with moments into a metal, as r²SCAN did GaV₄S₈ in our tests, though most such metals had no gap in HSE06 either.", "r²SCAN+rVV10 can give a metal moments that are too large, or that the real one lacks, and can choose the wrong order."], "caution": "The crystal's structure or ground state is in some doubt; see the notes after the results.", "structure": {"cell": {"a": 7.122, "c": 21.967}, "sites": [["Sr", "3a", 0, 0, 0], ["Cr", "3b", 0, 0, 0.5], ["Cr", "9d", 0.5, 0, 0.5], ["Se", "6c", 0, 0, 0.2334], ["Se", "18h", 0.1642, 0.8358, 0.5656]], "relaxed_in": "r²SCAN+rVV10", "starting_structure": "a calculated one from the Alexandria database"}, "values": {"conductivity_W_per_m_K": 2.6, "conductivity_by_axis_W_per_m_K": {"a": 3.4, "b": 3.4, "c": 1.0}, "isotopically_pure_conductivity_W_per_m_K": 2.6, "conductivity_in_100_nm_grains_W_per_m_K": 1.8, "conductivity_by_axis_within_one_100_nm_grain_W_per_m_K": {"a": 2.4, "b": 2.4, "c": 0.66}, "frequency_below_which_heat_is_carried_in_100_nm_grains_cm-1": {"50%": 45, "90%": 104}, "percent_of_heat_by_the_lowest_three_branches_in_100_nm_grains": 72, "lattice_thermal_diffusivity_mm2_per_s": 1.6, "isochoric_heat_capacity_MJ_per_m3_K": 1.58, "heat_carriers": {"median_free_path_nm": 28, "median_speed_km_per_s": 2.0, "median_lifetime_ps": 13, "percent_of_heat_capacity_that_carries_half_the_heat": 1.3}, "heat_carriers_along_the_best_direction": {"median_speed_km_per_s": 1.7, "median_lifetime_ps": 13, "percent_of_heat_capacity_that_carries_half_the_heat": 0.8}, "heat_carriers_along_the_worst_direction": {"median_speed_km_per_s": 1.1, "median_lifetime_ps": 26, "percent_of_heat_capacity_that_carries_half_the_heat": 0.25}, "frequency_below_which_heat_is_carried_cm-1": {"50%": 41, "90%": 91}, "percent_of_heat_by_frequency_cm-1": {"0 to 20": 14, "20 to 40": 35, "40 to 60": 29, "60 to 80": 10, "80 to 100": 4, "100 to 120": 2, "120 to 140": 1, "over 140": 5}, "percent_of_heat_by_branch": {"1": 18, "2": 27, "3": 35, "4": 2, "5": 4, "6": 2, "7 to 39": 13}, "modes_that_carry_the_most_heat": [{"branch": 3, "at": "q = (1/9, 0, 0)", "equivalent_wavevectors": 6, "frequency_cm-1": 26, "speed_km_per_s": 4.3, "lifetime_ps": 49, "percent_of_heat": 7.2}, {"branch": 3, "at": "q = (1/9, 0, 1/3)", "equivalent_wavevectors": 6, "frequency_cm-1": 27, "speed_km_per_s": 3.7, "lifetime_ps": 39, "percent_of_heat": 3.5}, {"branch": 2, "at": "q = (1/9, 0, 0)", "equivalent_wavevectors": 6, "frequency_cm-1": 15, "speed_km_per_s": 2.5, "lifetime_ps": 66, "percent_of_heat": 3.5}, {"branch": 3, "at": "q = (1/9, 1/9, 1/3)", "equivalent_wavevectors": 12, "frequency_cm-1": 44, "speed_km_per_s": 3.6, "lifetime_ps": 17, "percent_of_heat": 2.4}, {"branch": 3, "at": "q = (1/9, 1/9, 0)", "equivalent_wavevectors": 6, "frequency_cm-1": 44, "speed_km_per_s": 4.0, "lifetime_ps": 22, "percent_of_heat": 2.0}, {"branch": 3, "at": "q = (0, 0, 1/3)", "equivalent_wavevectors": 2, "frequency_cm-1": 15, "speed_km_per_s": 2.8, "lifetime_ps": 100, "percent_of_heat": 1.9}, {"branch": 3, "at": "q = (0, 1/9, 1/3)", "equivalent_wavevectors": 6, "frequency_cm-1": 30, "speed_km_per_s": 3.7, "lifetime_ps": 20, "percent_of_heat": 1.9}, {"branch": 2, "at": "q = (0, 1/9, 1/3)", "equivalent_wavevectors": 6, "frequency_cm-1": 14, "speed_km_per_s": 2.0, "lifetime_ps": 57, "percent_of_heat": 1.6}], "heat_capacity_weighted_anharmonic_linewidth_percent_of_frequency": 1.8, "cubic_forces_at_classical_thermal_displacements_percent_of_harmonic": 20, "four_phonon_percent_of_heat_carrying_phonons_scattering": 10, "tunnelling_percent_of_conductivity": 6}, "ground_state": {"method": "r²SCAN+rVV10", "program": "dft", "energy_above_hull_meV_per_atom": 42, "magnetic_order": "ferromagnetic", "kind_of_order_is_decided_in_this_method": false}, "notes_on_the_results": {"notes": ["In r²SCAN+rVV10 the crystal has no gap, or one of under 0.1 eV. Heat that electrons carry, which is most of a good metal's, is left out, and so is their scattering of phonons. In our test, InAs, InSb and black phosphorus, whose calculated gaps are under 0.1 eV, came within 13% of their measured conductivities. Cu, TiC and θ-TaN came within 15% of the lattice's part in published calculations that have that scattering, but W was 4 times as high. Al was about 2 to 3.5 times as high as published even without it. TiN, HfN, TaC and NbC, which were checked for their high values, were 4 to 9 times as high as published lattice parts.", "The conductivity would be 11% higher without four-phonon scattering, and unchanged in the relaxation-time approximation.", "Our own correction for the longest sound waves, which phono3py's mesh samples poorly, gives 10% of the conductivity.", "The grains' walls are taken to scatter every phonon. The conductivity in grains includes 0.15 W/(m K) of tunnelling, which was calculated again with the walls' scattering added to the modes' widths. The values by axis within one grain include tunnelling.", "Tunnelling isn't calculated again for the mean values without four-phonon scattering and with one isotope of each element, but is held at 0.15 W/(m K).", "By the fitted force constants, the lowest optical mode at Γ is 62 cm⁻¹, with 61% of its kinetic energy on Sr and 31% on Se (21% on Se2 and 10% on Se1); and the lowest mode of the waves that double the cell, at q = (0, 0, 3/2), is 24 cm⁻¹, moving the atoms mostly perpendicular to c, with 75% of its kinetic energy on Se (52% on Se2 and 24% on Se1) and 25% on Cr (21% on Cr2). Under 40 cm⁻¹ the fit can be off by tens of cm⁻¹, and can hide a weak instability. A mode can be low because its atoms are heavy, so these shares needn't show which atom is held most loosely.", "A separate calculation of its harmonic spectrum, by frozen waves, found no imaginary mode at its own wavevectors.", "The remaining notes are on the crystal's structure and ground state.", "The magnetic order is undecided, since the lowest states are too close to rank with confidence."]}, "run_times": {"this_property": ["Drawing of randomly displaced supercells: 2 s on 4 vCPUs (AMD EPYC).", "r²SCAN+rVV10 single point, 92 runs (spin-polarised): from 46 s (39 atoms, 18 k-points) to 4.1 min (65 atoms, 32 k-points) on 16 vCPUs (AMD EPYC), summing to 2.6 h.", "phono3py and FourPhonon, phonon Boltzmann transport with three-phonon scattering and randomly sampled four-phonon processes, after a fit of force constants to given forces (13 atoms, 729 three-phonon q-points): 4.3 min on 16 vCPUs (AMD EPYC).", "Together these used 43 vCPU-hours."]}}